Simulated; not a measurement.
{"formula": "Y3PN5", "space_group": "I4/mcm", "property": "lattice thermal conductivity", "of": {"temperature_K": 300}, "method": {"name": "harmonic phonons by finite displacements in r²SCAN", "program": "Our DFT code for the forces and phonopy 4.13 for the interpolation, with our own scripts for the force constants and sums", "known_error": "In our tests of r²SCAN, 11 of 136 crystals with a measured structure had an imaginary mode, and in 7 crystals whose lowest mode was at 20i to 73i cm⁻¹, VASP's lay within 9 cm⁻¹ of it."}, "notes": ["The electrons are smeared by 0.15 eV, which weakens any anomaly that comes from the Fermi surface.", "The k-points can move a metal's low modes far: in our tests a denser mesh raised one by half in one metal, and made a large imaginary one real in another.", "The spectrum is that of this magnetic state, and weak moments that the real metal lacks could hide an instability.", "Wavevectors q are in the reciprocal axes of the conventional cell."], "caution": "Some of these results are doubtful; see the notes after them.", "values": {"conductivity_W_per_m_K": null}, "structure": {"cell": {"a": 6.454, "c": 10.536}, "sites": [["Y", "4a", 0, 0, 0.25], ["Y", "8h", 0.1796, 0.6796, 0], ["P", "4b", 0, 0.5, 0.25], ["N", "4c", 0, 0, 0], ["N", "16l", 0.1389, 0.6389, 0.348]], "relaxed_in": "r²SCAN", "starting_structure": "a calculated one from the Alexandria database"}, "ground_state": {"method": "r²SCAN", "program": "our DFT code", "energy_above_hull_meV_per_atom": 139, "magnetic_order": "ferromagnetic"}, "notes_on_the_results": {"notes": ["No conductivity was calculated, since the Boltzmann equation needs every phonon to be real.", "The imaginary modes weren't calculated again with more k-points, although too few can make one where the bands are steep.", "There are imaginary modes at 1 of the 4 wavevectors that were calculated. The lowest calculated mode is 110i cm⁻¹ at the zone-boundary point q = (0, 0, 1). It has 99% of its kinetic energy on N. N moves furthest. So in r²SCAN the crystal would distort at 0 K, but that functional can invent such a mode in a magnetic metal. In our test it gave a stable ferromagnet (hcp Co) a mode of about 250i cm⁻¹ in two codes, where PBEsol has a real one at 266 cm⁻¹.", "The remaining notes are on the crystal's structure and ground state.", "DFT often gives a metal weak moments that the real one lacks, so this one's may not be real."]}, "run_times": {"this_property": ["Our DFT code, r²SCAN single point, 42 runs (spin-polarised): from 22 s (18 atoms, 6×6×6 k-mesh) to 1.8 min (36 atoms, 108 k-points) on 16 vCPUs (AMD EPYC), summing to 50 min.", "phonopy, phonon spectrum and thermal properties from given force constants (18 atoms): 2 s on 4 vCPUs (Intel Xeon).", "phonopy, phonon density of states from given force constants (18 atoms): 2 s on 4 vCPUs (Intel Xeon).", "Together these used 13 vCPU-hours."]}}